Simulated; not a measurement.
{"property": "core-level binding energies and their shifts (XPS)", "surface": "Ge(100)-(2×1), with one OH and one H on each dimer, and every OH on the same side of the row", "species": "What this step leaves on the surface.", "step": "First ligand exchange, on Ge(100)-(2×1), with one OH and one H on each dimer, and every OH on the same side of the row: TiCl₄ binds at O–H and loses Cl as HCl", "equation": "O–H* + TiCl₄ → O–TiCl₃* + HCl", "notation": "A star marks what is bound to the surface.", "molecules": ["TiCl₄, titanium tetrachloride", "HCl, hydrogen chloride"], "structure_from": "r²SCAN+rVV10 in our DFT code relaxed it, after a search with a learned potential. In that functional the step's energy is -0.49 eV, where a negative one is downhill. That doesn't show that the step occurs, and the product may have lower forms.", "series": ["Core levels after a step on several surfaces: TiCl₄ binds at X–H and loses Cl as HCl, changing the surface", "Core levels after a step on Ge(100)-(2×1), with one OH and one H on each dimer, and every OH on the same side of the row: MCl₄ binds at O–H and loses Cl as HCl, changing the central atom M", "Core levels after a step on Ge(100)-(2×1), with one OH and one H on each dimer, and every OH on the same side of the row: TiL₄ binds at O–H and loses L as HL, changing the ligand L"], "slab": "The slab was cut from the bulk crystal, with 7 atomic layers and an H-capped back. The lowest 2 layers and their H are held. The best arrangements from annealing with the learned potential PET-MAD-S were at most 0.01 eV lower in DFT. Here its cell has 56 Ge, 4 O, 23 H, Ti and 3 Cl in all, on 1.28 nm², which makes 0.78 of the added species per nm².", "definition": "A binding energy is the energy that takes one electron out of that atom's core shell, with the other electrons relaxed and the nuclei held, as in the main line of an X-ray photoelectron spectrum (XPS). It counts from the clean face's vacuum level, with the substrate's own lines held where they are on the clean face, as spectra are aligned in practice. A measured spectrum counts from the sample's Fermi level, and so lies several eV lower, so it's the distances between the lines here, the substrate's included, that compare with one. A shift is this line less the other, so that a positive one is a higher binding energy. Its initial-state part is the change in the depth of the shell's Kohn–Sham level without a hole, and its final-state part is the rest, which is negative where the hole is better screened. Satellites, multiplets and vibrations are left out.", "method": "Plane-wave PAW DFT in VASP 6.6.1, in r²SCAN, HSE06 and PBEsol, all on that one structure, with a cutoff of 450 eV, real-space projectors, Gaussian smearing of 0.05 eV, a shifted 2×2 mesh, and the Coulomb kernel cut off across the vacuum. The PAW files are Ge_d, O, H, Ti_sv and Cl_GW. Each energy is the difference of two self-consistent total energies, with and without the hole (ΔSCF). The hole is spherical and has no spin, and the rest of the core is frozen. The runs have no spin. The electron leaves the slab. Our own classical correction turns the thin slab, with a hole in every cell, into a thick solid with one hole. It treats the hole as a charge in a layered dielectric (after Komsa and Pasquarello, Phys. Rev. Lett. 110, 095505, 2013), whose permittivity is the slab's own answer to a field in r²SCAN. With a hole the bands' fillings are held, with few or no empty bands, so VASP's warnings of too few bands and of their order are expected. The energy is minimised until a step gains under 3 meV, or for at most 16 steps (twice, if those still gain over 30), in PBEsol from the ground state's orbitals, and then in each other functional from the last one's. That aims at the state which grows out of the ground state, though where the hole pulls an empty level down, electrons can drift into it. Ge's 3d shell is in the valence, so a hole in its 3p shell stands in for one in 3d. HSE06 took one point of that mesh, plus r²SCAN's change from there to the whole mesh. Charges are Bader's, from critic2, and count the hole's own. They're only a rough guide to a shift, since a hole makes its atom's basin swell, and the border between two atoms of one element moves easily. So a species' gain of Bader electrons overstates what the hole draws from the slab, most of all where its atom is bonded to the surface. A bond here is a distance within about 0.4 Å of the sum of two covalent radii.", "scale": "The calculation gives only differences, so each functional is made to match one measured line of each element, which no shift depends on: Ti 2p3/2 at 453.8 eV from the Fermi level in titanium (as given by the X-Ray Data Booklet), with HSE06 made to match r²SCAN on TiCl4 gas instead; Cl 2p3/2 at 207.39 eV in HCl gas (as given by Beach, 1985); O 1s at 539.9 eV in H2O gas (as given by Ozaki et al., 2016); Ge 3d5/2 at 36.85 eV in GeH4 gas (our estimate from the unresolved doublet's 36.9 eV in Perry and Jolly, 1973, on a later calibration). ", "known_errors": "Our lab check was on bare and ended faces of Si, Ge, diamond and SiC, small organic molecules on Si and Ge, and bare III–V faces. r²SCAN missed 31 measured shifts between two lines of one element in one sample by 0.12 eV on average, or 25% of their mean size (HSE06 by 0.12 eV and PBEsol by 0.14 eV), and by 0.6 at most, and had the right sign in 24 of the 25 of 0.2 eV or more. It missed 6 distances between lines of unlike elements by 0.17 eV on average, or 0.06% (HSE06 by 0.16 eV and PBEsol by 0.24 eV), and by 0.3 at most. In a change of those from one species or surface to another it missed by 0.23 eV, or 25% of the changes' mean size. That met our own marks. It had no case like this one, with such a species on this sort of substrate, so these values' errors may be larger. A transition metal's own line in a compound is less sure: r²SCAN missed 6 measured shifts of Ti, Cr, Fe and Co between gases by 0.45 eV on average, or 18% (HSE06 by 0.30 eV). The scale of Ti is set in a metallic crystal, and carries over to other materials less well. On such scales r²SCAN's binding energies of gases were off from measurements by -0.1 to +0.1 eV for Sn, -1.2 to -0.3 eV for Ti, -1.1 to -0.3 eV for Cr, +0.3 to +0.4 eV for Fe and +0.2 to +0.9 eV for Co (at most 0.3%), and no other element was tested. A distance between such a line and another element's has that error too, and shifts between like compounds should be surer. On the molecules by which we chose the PAW files, r²SCAN's shifts differed on average from those of all-electron PySCF, whose whole core relaxes, by 0.09 eV for Ti (3%; 3 molecules; 0.10 eV in the final-state part alone), 0.09 eV for Cl (3%; 7 molecules; 0.03 eV in the final-state part alone), 0.03 eV for O (2%; 8 molecules; 0.05 eV in the final-state part alone) and 0.04 eV for Ge (1%; 5 molecules; 0.10 eV in the final-state part alone). In tests on a few insulators and semiconductors, a line moved by 0.03 eV on average and 0.16 at most with the holes twice as far apart, at the same coverage (21 holes, in PBEsol); by 0.03 eV on average and 0.10 at most with a thicker slab (9 holes, in PBEsol); by 0.01 eV on average and 0.08 at most with a finer k-mesh (15 holes, in PBEsol); by 0.03 eV on average and 0.13 at most with a cutoff of 600 eV and exact projectors (9 holes, in r²SCAN). No shift of a surface species from a free molecule was checked against measurements, and such a one also has the error of the face's vacuum level. The lines are for this coverage, and include the field of the species in the other cells. In three PBEsol tests outside metals, a quarter of the coverage moved a line by 0.14 to 0.37 eV, or 14 to 27% of the species' change to the vacuum level. A line also depends on its structure: bonds 0.02 Å shorter moved one molecule's Hf 4f by 0.22 eV.", "substrate": {"about": "Its own lines are of a hole on one atom near the clean slab's middle, which is only 6 Å under its outermost atoms, moved by their initial-state shifts to the mean of that element's atoms there.", "binding_energy_eV": {"Ge 3d5/2": {"r²SCAN": 33.84, "HSE06": 33.95, "PBEsol": 33.87}}, "standard_deviation_of_those_atoms'_levels_in_r²SCAN_eV": {"Ge": 0.11}, "electronic_permittivity_in_the_slab's_middle_in_r²SCAN": 13.6, "change_of_the_vacuum_level_from_the_clean_face's_in_r²SCAN_eV": 0.53}, "lines": [{"line": "Ti 2p3/2", "atom": "Ti1", "which_is": "Ti in Cl3Ti, bonded to 3 Cl, and to O of the surface", "atoms_like_it_with_itself": 1, "bond_lengths_ang": {"Cl": [2.19, 2.2, 2.24], "surface O": [1.73]}, "height_over_the_clean_face's_outermost_heavy_atom_ang": 1.1, "rerun": "So r²SCAN and HSE06 were run again from r²SCAN's own ground state, which stops sooner, with less of that transfer, and those are the values here. Where a transfer is real, the first value may be the better one. PBEsol's correction for the images takes the new dipole too. At first r²SCAN gave 461.61 eV.", "doubt": "Its energy was slow to settle, probably as electrons drifted into a level that the hole pulls down. So every functional's value may include some or all of that transfer, and a measured line may be split, or lie higher. ", "binding_energy_eV": {"r²SCAN": 461.88, "HSE06": 461.9, "PBEsol": 461.44}, "shifts": [{"from": "free TiCl4's Ti bonded to 4 Cl", "eV": {"r²SCAN": -3.07, "HSE06": -3.05, "PBEsol": -3.12}, "initial-state_part_in_r²SCAN_eV": -0.98, "final-state_part_in_r²SCAN_eV": -2.09}], "in_r²SCAN": {"bader_charge_without_and_with_the_hole_e": [2.05, 1.79], "species'_gain_of_bader_electrons_with_the_hole": 0.72, "correction_for_the_hole's_images_already_included_eV": 2.62}}, {"line": "Cl 2p3/2", "atom": "Cl2", "which_is": "Cl in Cl3Ti, bonded to Ti", "atoms_like_it_with_itself": 3, "bond_lengths_ang": {"Ti": [2.2]}, "height_over_the_clean_face's_outermost_heavy_atom_ang": 0.6, "binding_energy_eV": {"r²SCAN": 203.75, "HSE06": 203.82, "PBEsol": 203.7}, "shifts": [{"from": "free TiCl4's Cl bonded to Ti", "eV": {"r²SCAN": -2.28, "HSE06": -2.24, "PBEsol": -2.33}, "initial-state_part_in_r²SCAN_eV": -0.76, "final-state_part_in_r²SCAN_eV": -1.52}], "in_r²SCAN": {"bader_charge_without_and_with_the_hole_e": [-0.55, 0.08], "species'_gain_of_bader_electrons_with_the_hole": 0.22, "range_of_the_like_atoms'_initial-state_shifts_from_this_one_eV": [-0.14, 0.17], "correction_for_the_hole's_images_already_included_eV": 2.77}}, {"line": "O 1s", "atom": "O3", "which_is": "surface O bonded to Ge, and to Ti of the species", "atoms_like_it_with_itself": 1, "bond_lengths_ang": {"Ge": [1.83], "species Ti": [1.73]}, "height_over_the_clean_face's_outermost_heavy_atom_ang": 0.0, "binding_energy_eV": {"r²SCAN": 535.83, "HSE06": 535.85, "PBEsol": 535.86}, "in_r²SCAN": {"bader_charge_without_and_with_the_hole_e": [-1.1, -0.7], "correction_for_the_hole's_images_already_included_eV": 2.69}}], "agreement_of_the_functionals": {"shifts_whose_sign_they_agree_on": 2, "shifts_whose_sign_they_disagree_on": 0, "their_mean_span": "0.07 eV, or 3% of the shifts' mean size"}, "clean_face's_top_atoms'_binding_energies_in_r²SCAN_eV": ["O bonded to H and Ge, 0.0 Å deep: 536.06"], "structure": {"about": "In Å, with z along the outward normal. The atoms with lines are numbered, and the rest of the species and the slab's nearest atoms follow.", "cell_ang": [[11.313, 0.0, 0.0], [0.0, 11.313, 0.0], [0.0, 0.0, 25.0]], "atoms": ["Ti1 0.00 0.00 0.00", "Cl2 -2.10 -0.38 -0.51", "O3 0.94 -0.93 -1.11", "Cl 0.49 2.13 -0.48", "Cl 0.50 -0.52 2.07", "Ge 1.28 -1.30 -2.87", "H 2.84 2.12 -0.84", "H -2.38 2.41 -1.30", "H 0.52 5.13 -1.31", "H -5.15 -0.56 -1.31", "O 3.78 2.08 -1.06", "O -2.19 -3.70 -1.12", "Ge 3.04 -3.06 -2.80", "H 3.35 -3.37 -1.33", "Ge 2.16 0.67 -4.02", "Ge -0.71 -2.19 -3.99"]}, "run_times": ["the ground state of a slab in VASP, in PBEsol and then r²SCAN, with its answer to a field (87 atoms): 2,121 s on 16 vCPUs (Intel Xeon).", "the ground state of a slab in VASP, in PBEsol and then r²SCAN and then HSE06 (87 atoms): 3,088 s on 16 vCPUs (AMD EPYC).", "a core hole of a slab in VASP, in PBEsol and then r²SCAN, 3 runs (87 atoms): 695 to 864 s each on 16 vCPUs (AMD EPYC, Intel Xeon).", "a core hole of a slab in VASP, in PBEsol and then r²SCAN and then HSE06, 3 runs (87 atoms): 1,571 to 3,140 s each on 16 vCPUs (Intel Xeon).", "a core hole of a slab in VASP, in r²SCAN (87 atoms): 1,145 s on 16 vCPUs (Intel Xeon).", "a core hole of a slab in VASP, in r²SCAN and then HSE06 (87 atoms): 2,943 s on 16 vCPUs (AMD EPYC)."]}